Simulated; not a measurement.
{"formula": "YAgSe2", "space_group": "P2_12_12_1", "property": "surface energy and band edges", "of": {"face": "(0 0 1)", "termination": "Se, with YAg at 1.37 Å, Se at 2.76 Å and Se at 3.48 Å beneath it as cut"}, "method": {"name": "r²SCAN on a slab, with HSE06 for the band edges that are marked so", "program": "dft", "known_error": "In our tests on ten faces, ionisation energies were on average 0.4 eV off in HSE06 and 0.8 in r²SCAN, and up to 1.1 and 1.7 too low (MgO), and seven faces' affinities 0.3 and 0.4 eV off on average, and up to 0.9 and 1.2; the surface energy is untested."}, "notes": ["The cut breaks 6.9 Ag–Se (2.72 Å) and 6.9 Y–Se (2.86 Å) bonds per nm², for the two new faces together.", "The slab is bare and stoichiometric. A learned potential (PET-OMat) chose its cut and starting positions, from which r²SCAN relaxed it, with its middle held. A reconstruction may have been missed.", "The remaining notes are on the crystal's structure and ground state.", "A real form can lie above another if it is made at high pressure or temperature. DFT can also misrank two forms, as r²SCAN puts rutile above anatase, and hcp Co above bcc.", "r²SCAN puts Cu's and Ag's filled d levels too high, so such a compound's gap is typically 0.6 to 1.1 eV too narrow, and can close."], "caution": "Some of these results are doubtful; see the notes after them.", "values": {"surface_energy_J_per_m2": 0.51, "ionisation_energy_eV": 5.93, "electron_affinity_eV": 4.36, "ionisation_energy_hse06_eV": 6.26, "electron_affinity_hse06_eV": 4.21, "gap_at_face_eV": 1.57, "tensile_surface_stress_averaged_over_directions_N_per_m": 0.3, "outer_atoms_move_out_from_slab_middle_A": {"Se": 0.07}}, "structure": {"cell": {"a": 4.243, "b": 6.821, "c": 13.787}, "sites": [["Ag", "4a", 0.005, 0.2051, 0.3743], ["Y", "4a", 0.2302, 0.7055, 0.3725], ["Se", "4a", 0.2305, 0.5905, 0.7262], ["Se", "4a", 0.2349, 0.991, 0.5258]], "relaxed_in": "r²SCAN", "starting_structure": "a calculated one from the Materials Project", "slab": {"atoms": 32, "thickness_A": 27.6, "surface_cell": {"a": 4.24, "b": 6.82, "gamma": 90.0}}}, "ground_state": {"method": "r²SCAN", "program": "dft", "energy_above_hull_meV_per_atom": 10, "magnetic_order": "none"}, "notes_on_the_results": {"notes": ["Relaxing forms new Ag–Se bonds of 2.96 Å in place of severed ones.", "It moves Ag atoms by up to 1.3 Å, so the values are of a face that has rearranged, and may no longer end as it was cut.", "Another cut of this face gives 0.53 J/m².", "The remaining notes are on the crystal's structure and ground state.", "The crystal lies 10 meV per atom above another structure of this formula, one built by analogy with a form of YAgTe₂, in space group P-42_1m."]}, "run_times": {"this_property": ["The learned potential PET-OMat, first guess at the structure, which DFT may not use (16 atoms): 10 s on 4 vCPUs (AMD EPYC).", "The learned potential PET-OMat, screening and relaxations of candidate slabs, 3 runs (at most 128 atoms): from 91 s (1 face) to 10 min (13 faces) on 16 vCPUs (AMD EPYC), summing to 15 min.", "r²SCAN relaxation in a fixed cell, 8 runs (cell with vacuum): from 11 s (16 atoms, 12 k-points, 6 steps) to 54 s (48 atoms, 8 k-points, 7 steps) on 16 vCPUs (AMD EPYC), summing to 4.1 min.", "r²SCAN single point, 9 runs: from 17 s (16 atoms, 6 k-points, cell with vacuum) to 34 s (32 atoms, 3 k-points, cell with vacuum) on 4 vCPUs, summing to 3.6 min.", "r²SCAN single point, 6 runs (cell with vacuum): from 14 s (32 atoms, 15 k-points) to 34 s (48 atoms, 10 k-points) on 16 vCPUs (AMD EPYC), summing to 2.3 min.", "r²SCAN single point with band energies, 4 runs (cell with vacuum): from 38 s (32 atoms, 15 k-points, bands at 26 k-points) to 94 s (48 atoms, 10 k-points, bands at 21 k-points) on 16 vCPUs (AMD EPYC), summing to 4.2 min.", "r²SCAN single point with band energies, 2 runs (16 atoms, bands at 1 k-point): 17 s (24 k-points) and 18 s (30 k-points) on 4 vCPUs (Intel Xeon).", "HSE06 single point with band energies (16 atoms, 24 k-points, bands at 2 k-points): 53 s on 16 vCPUs (AMD EPYC).", "HSE06 single point, 4 runs (cell with vacuum): from 26 s (16 atoms, 6 k-points) to 67 s (32 atoms, 3 k-points) on 16 vCPUs (AMD EPYC), summing to 2.9 min.", "Together these used 8.0 vCPU-hours.", "These runs were for 4 cuts of its faces together."]}}